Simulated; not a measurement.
{"fragment": "MoCl3", "formula": "MoCl3", "face": "Mo(321)", "about": "Part of a network of reactions for the thermal atomic layer deposition of Mo on itself. The slab was cut from the crystal at rev-vdW-DF2's lattice (a = 3.149 Å), and is 8.2 Å thick, with its lowest 45% of atoms held. It has narrow (110) terraces, between close-packed steps. In rev-vdW-DF2's tests of this slab with Cl, CO and an adatom, a finer k-mesh than the energies' moved an energy of adsorption by up to 0.02 eV (0.9%), a wider cell (where the site was the same) by 0.010 eV (0.5%), and more held layers by 0.007 eV (0.4%), where the percentages are of those energies' mean size.", "method": "Plane-wave PAW DFT. rev-vdW-DF2 made the structures and vibrations, from starts that learned potentials proposed, and r²SCAN+rVV10, optB88-vdW and RPBE are single points on those structures. optB88-vdW is close kin to rev-vdW-DF2, so their agreement shows little, and RPBE has no dispersion, so it binds large fragments too weakly. A star marks what is adsorbed. Each fragment is alone in its cell on a clean face, where a film that grows is crowded and rough. Energies are electronic, with no zero-point energy unless they say so. The slab is Mo66, with its lowest 30 atoms held, in a cell of 1.11 nm² by 22.5 Å, with a dipole correction. Its k-mesh is 2×2 shifted for structures and 3×3 for energies, which are extrapolated from a Gaussian smearing of 0.2 eV. Each energy had a search for lower electronic states. rev-vdW-DF2's also tested for a magnet, and the other methods have spin only where it found one. Free molecules and solids were relaxed in rev-vdW-DF2 too, in cells and meshes of their own, and each method has one cutoff for them and the slab. Atoms count as bonded within 1.22 times the sum of their covalent radii plus 0.1 Å, and hollows of different stacking aren't told apart. Wavenumbers are with the slab held still, so by the reduced mass the stretch of a bond to one of its atoms is too low, by up to about half where that atom is much the lighter.", "search": "The learned potential PET-MAD relaxed 112 starts, which were made by docking it at random sites. It then tried 64 changes to the lowest. Another learned potential relaxed 144 more starts. DFT relaxed 3 of the proposed structures.", "known_errors": ["Against 9 binding energies of H, O and small molecules on Ru, Rh and Ir, derived from measurements, the mean absolute error was 0.33 eV (29% of the mean size) in rev-vdW-DF2, 0.49 (43%) in r²SCAN+rVV10, 0.33 (29%) in optB88-vdW and 0.29 (25%) in RPBE. In rev-vdW-DF2, all of them were too strong. RPBE's error is mostly that of NH₃ and two alkanes, which it binds too weakly or not at all. In rev-vdW-DF2, 7 differences between them of over 0.2 eV (0.61 on average) were 25% off, and 100% had the right sign. So rev-vdW-DF2 missed our pass mark (0.2 eV and 25%, with differences under 50% off and 85% right in sign). Trends between faces are barely tested. No measured case had a halogen, a precursor or a large ligand, or was on Mo or a compound.", "In all 26 whole reactions that were checked against tabulated enthalpies (of metal halides, carbonyls and RuO₄), all four methods put the way from the gaseous precursor to the film too far uphill, by a mean 1.6 to 1.9 eV a molecule (47% to 57% of the mean size). Their spread doesn't show this error, and how it's shared among the steps is unknown.", "A random 75 early fragments were searched again, about three times as hard and from another seed. In rev-vdW-DF2 that found a state over 0.1 eV lower (3% of a mean formation energy) in 6 of them, by at most 0.8 eV. The larger ones among them had had about 50 to 65 starts on PET-MAD, where later ones have 112."], "first_starts_that_became_something_else_on_PET-MAD": {"MoCl2* + Cl*": 68, "MoCl* + 2 Cl*": 26}, "outcome": "No minimum was found in which it stays whole. In rev-vdW-DF2 the lowest of its starts relaxed to MoCl* + 2 Cl*.", "run_times": ["a search for a fragment's poses with the learned potential PET-MAD (70 atoms): 381 s on 16 vCPUs (AMD EPYC).", "relaxations with a learned potential, and not DFT (70 atoms): 22 s on one shared H100.", "rev-vdW-DF2 relaxation of a slab, 4 runs (66 to 70 atoms): 29 to 259 s each on 16 vCPUs (AMD EPYC).", "rev-vdW-DF2 single point on a slab, with a search for lower electronic states, 2 runs (66 atoms): 15 to 253 s each on 16 vCPUs (AMD EPYC).", "r²SCAN+rVV10 single point on a slab, with a search for lower electronic states (66 atoms): 109 s on 16 vCPUs (AMD EPYC).", "optB88-vdW single point on a slab, with a search for lower electronic states (66 atoms): 31 s on 16 vCPUs (AMD EPYC).", "RPBE single point on a slab, with a search for lower electronic states (66 atoms): 29 s on 16 vCPUs (AMD EPYC)."]}